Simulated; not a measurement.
{"formula": "CaPt3", "space_group": "R-3m", "property": "electric field gradients and quadrupole couplings", "method": {"name": "r²SCAN", "program": "dft", "known_error": "These runs use's own PAW data, which differ from the ground state's."}, "notes": ["The gradients are for atoms at rest. Vzz is the tensor's principal value of largest size. A coupling is the size of eQVzz/h, for the isotope's tabulated quadrupole moment Q (Stone, IAEA, INDC(NDS)-0833, 2021). A site's number counts its element's sites in the structure's order.", "Spin–orbit coupling is left out, which can move the gradients at and beside Pt. In our tests it moved some heavy elements' by next to nothing, and Bi's in Bi₂Se₃ by over half."], "caution": "Some of these results are doubtful; see the notes after them.", "structure": {"cell": {"a": 5.373, "c": 26.43}, "sites": [["Ca", "3a", 0, 0, 0], ["Ca", "6c", 0, 0, 0.1409], ["Pt", "3b", 0, 0, 0.5], ["Pt", "6c", 0, 0, 0.3322], ["Pt", "18h", 0.1653, 0.8347, 0.249]], "relaxed_in": "r²SCAN", "starting_structure": "a calculated one from the Open Quantum Materials Database"}, "values": {"sites": {"Ca1": {"Vzz_1e21_V_per_m2": 3.64, "asymmetry": 0.0, "isotope": "43Ca", "quadrupole_coupling_size_MHz": 3.59, "highest_NQR_line_MHz": 0.769}, "Ca2": {"Vzz_1e21_V_per_m2": 0.41, "asymmetry": 0.0, "isotope": "43Ca", "quadrupole_coupling_size_MHz": 0.402, "highest_NQR_line_MHz": 0.086}, "Pt1": {"Vzz_1e21_V_per_m2": -23.3, "asymmetry": 0.0, "Vzz_axis": "along c"}, "Pt2": {"Vzz_1e21_V_per_m2": -10.8, "asymmetry": 0.0, "Vzz_axis": "along c"}, "Pt3": {"Vzz_1e21_V_per_m2": -18.9, "asymmetry": 0.6, "Vzz_axis": "at 33° to its shortest bond (to Pt)"}}}, "ground_state": {"method": "r²SCAN", "program": "dft", "energy_above_hull_meV_per_atom": 0, "magnetic_order": "none"}, "notes_on_the_results": {"notes": ["By Löwdin's projections in the DFT code, Pt1's d orbitals hold 8.97 electrons, and dxy + dx²−y² − (dxz + dyz)/2 − dz² is +0.22, with z along the axis of Vzz; Pt2's d orbitals hold 9.08 electrons, and dxy + dx²−y² − (dxz + dyz)/2 − dz² is +0.24, with z along the axis of Vzz; Pt3's d orbitals hold 8.99 electrons, and dxy + dx²−y² − (dxz + dyz)/2 − dz² is +0.20, with z along the axis of Vzz. These counts move charge from anions to cations, so they compare only between sites with like neighbours, and to about 0.03 electron. A positive imbalance makes Vzz more positive, but uneven p orbitals, which aren't counted, often outweigh it.", "The gradient at Pt1, Pt2 and Pt3 is what is left of large parts that cancel.", "At Ca1 and Ca2, a coarser mesh of k-points may change the gradient by up to a quarter, or by 0.04 × 10²¹ V/m² where it is small.", "We haven't compared a gradient at Pt1, Pt2 and Pt3 with measurement, so the known error doesn't cover it."]}, "run_times": {"this_property": ["r²SCAN single point with electric field gradients (12 atoms, 864 k-points): 1.9 min on 4 vCPUs (Intel Xeon).", "r²SCAN single point with electric field gradients on a coarser k-mesh as a check (12 atoms, 500 k-points): 89 s on 4 vCPUs (Intel Xeon).", "r²SCAN single point (12 atoms, 500 k-points): 40 s on 4 vCPUs (AMD EPYC).", "Together these used 16 vCPU-minutes."]}}